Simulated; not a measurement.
{"material": "amorphous SiO₂/largely crystalline HfO₂ with an oxide layer of 75% In and 25% Ca", "family": "dipole layers between amorphous silica and largely crystalline hafnia", "design": {"dopant": "Ca", "codopant": "In", "share": 75}, "added_cations_1e14_per_cm2": {"Ca": 1.81, "In": 5.44}, "method": "Learned potentials made this structure. NEP89 quenched the two films, and PET-MAD relaxed them, and then, with every mass set to 25 u, melted the middle of the stack at 5000 K, held it at 3200 K for 4.5 ps, cooled it to 1400 K in 9 ps and then to 100 K, and relaxed it. r²SCAN at 500 eV (PAW, Γ point, dipole correction) then relaxed it for up to 12 steps, towards 0.12 eV/Å. Atoms tagged 0 stayed where the potentials put them, and those tagged 2 moved as one body. The undoped stacks' and crystalline oxides' values were calculated beforehand in the DFT code, with the same PAW files. A threshold shift is the vacuum step of a blank, which is the same stack with a layer of HfO₂, less this stack's.", "check_against_measurements": "This method missed its check: for six elements, differences between mean shifts were 0.32 V off, where 0.25 was allowed and predicting no change gives 0.44. That supports a large change's direction, and not its size. The other quantities are unchecked. No measured shift was compared for Ca. No measured shift was compared for In.", "limits": "There is no silicon channel, gate metal or fixed charge, and the layer was put at the interface by hand. The potentials have no explicit long-range electrostatics. PET-MAD's energies favour large dipoles more than r²SCAN's do, so it probably exaggerates differences between layers. The slab's free faces can set its gap. The melt's height is fixed by an assumed volume for each oxide, which the added thickness mostly repeats.", "note": "This is one small glass. Its step scatters from glass to glass by 0.6 to 1.2 V, depending on the layer, so only the mean of many is a prediction. A state's shares are as the DFT code divides it among the atoms, and another division would give other shares.", "zero_of_the_shifts": "The blank only adds HfO₂ to HfO₂, which should shift nothing, yet its vacuum step lies 0.26 ± 0.05 V from that of the stack with no layer, for an unknown cause. So the zero of these shifts is unsure by about that much, and those from the blank were mostly more negative than the measured ones.", "threshold_shift_of_all_cells_V": {"mean": -0.485, "standard_error": 0.079, "cells": 127, "mean_from_the_stack_with_no_layer": -0.219}, "r2SCAN": {"vacuum_step_hafnia_less_silica_eV": -2.384, "slab_gap_eV": 2.79, "highest_filled_state_shares": {"Si": 0.03, "O": 0.95, "Hf": 0.0, "In": 0.02, "Ca": 0.0}, "lowest_empty_state_shares": {"Si": 0.02, "O": 0.56, "Hf": 0.06, "In": 0.34, "Ca": 0.03}, "threshold_shift_V": 0.601, "largest_force_left_eV_per_angstrom": 0.109, "dopants": {"Ca": {"effective_coordination_number": 4.59, "oxygen_bond_angstrom": 2.355, "share_of_its_oxygens_on_Si": 0.6, "share_of_its_oxygens_on_Hf": 0.5}, "In": {"effective_coordination_number": 4.77, "oxygen_bond_angstrom": 2.129, "share_of_its_oxygens_on_Si": 0.48, "share_of_its_oxygens_on_Hf": 0.6}}, "Si_O_Si_bridges": 40, "oxygens_on_one_Si": 16, "O_O_bonds": 0}, "structure_from_the_learned_potentials": {"cell_angstrom": [10.5, 10.5, 29.0], "elements": "Si Si Si O O Si O Si O O O O O Si O Si O Si O O O Si O O Si O O O O O Si Si Si O Si Si O Si O O O O Si O Si O O O O O Si Si O O O Si Si O O O Si O O Si O O O O O O O O O O Hf O Hf Hf Hf O O Hf O O O O O O Hf Hf O Hf Hf O O Hf Hf O O Hf Hf Hf O O O Hf O Hf O Hf Hf O O O O O Hf O O Hf O O O O O O O O O O Hf O O O O O Hf O O Hf O O O Hf O In Ca Ca O O In In In In O O O O O O O In O", "tags": "0111111110000101010111011111001000110011111001111100000000010000100101112111222211211221122121221212212121112212111211221111212112112221212222211111111111111111111", "positions_angstrom": [[6.223, 4.49, 6.619], [6.286, 4.631, 9.584], [9.165, 2.021, 10.891], [5.094, 3.706, 12.976], [8.431, 5.765, 12.454], [1.68, 5.498, 10.871], [1.024, 4.895, 9.489], [9.786, 6.622, 12.284], [0.557, 5.617, 12.099], [4.187, 0.811, 5.969], [7.568, 8.087, 6.071], [6.368, 3.982, 8.147], [7.666, 4.291, 5.872], [4.707, 10.045, 14.369], [9.73, 7.758, 7.552], [1.234, 0.547, 11.882], [4.166, 2.169, 8.163], [8.734, 8.536, 14.388], [9.373, 4.705, 7.806], [8.579, 2.417, 12.369], [2.198, 1.787, 12.011], [1.675, 0.009, 14.704], [4.89, 8.663, 6.424], [1.287, 1.4, 15.471], [6.516, 8.953, 12.105], [6.22, 3.524, 10.718], [6.82, 10.018, 10.94], [10.343, 0.928, 11.113], [3.679, 10.112, 8.262], [10.27, 10.38, 7.279], [7.38, 0.031, 9.487], [9.988, 9.17, 8.293], [6.169, 7.696, 6.88], [6.127, 0.39, 8.444], [6.286, 6.929, 9.812], [6.957, 4.806, 15.642], [9.416, 6.224, 5.522], [9.2, 7.764, 6.017], [9.645, 3.357, 10.127], [2.91, 4.656, 11.449], [1.624, 9.327, 15.843], [10.147, 7.827, 11.154], [1.103, 8.376, 10.459], [8.571, 9.499, 8.97], [10.389, 3.931, 8.818], [5.097, 5.804, 9.629], [8.11, 1.417, 9.836], [7.274, 3.444, 14.722], [2.056, 7.067, 10.496], [7.803, 8.868, 13.101], [9.216, 4.729, 6.176], [3.746, 9.859, 6.642], [6.428, 7.874, 8.503], [5.076, 3.48, 6.014], [2.205, 9.547, 6.102], [0.645, 10.102, 5.946], [0.906, 2.618, 6.277], [0.977, 9.071, 8.913], [0.717, 1.18, 5.474], [7.467, 5.777, 9.816], [3.995, 2.358, 6.543], [5.842, 6.102, 6.581], [2.51, 2.918, 6.151], [4.596, 0.791, 8.925], [4.448, 1.079, 10.476], [0.59, 2.769, 7.897], [10.373, 3.712, 5.6], [1.735, 9.61, 11.3], [10.183, 8.895, 5.251], [6.182, 7.613, 11.265], [3.164, 10.442, 14.078], [6.532, 9.293, 17.978], [9.93, 4.668, 21.927], [5.638, 3.668, 19.634], [6.207, 2.054, 15.924], [0.909, 3.023, 19.359], [1.181, 0.533, 22.22], [6.43, 8.441, 23.317], [2.926, 3.195, 23.319], [6.43, 9.915, 21.928], [3.248, 3.499, 18.36], [9.83, 1.721, 19.554], [6.43, 1.943, 21.734], [1.204, 0.636, 20.044], [9.986, 0.463, 17.975], [4.678, 1.898, 23.692], [1.18, 1.903, 23.692], [4.6, 0.841, 19.982], [6.51, 1.962, 19.566], [9.93, 3.197, 23.319], [2.931, 9.918, 21.933], [10.02, 7.357, 19.524], [6.427, 3.193, 23.319], [4.79, 8.629, 19.744], [1.18, 7.151, 23.693], [9.933, 8.446, 23.321], [4.72, 10.035, 18.187], [2.93, 1.945, 21.734], [8.456, 8.591, 19.275], [4.68, 0.531, 22.219], [4.678, 5.78, 22.212], [8.451, 9.571, 17.068], [6.433, 7.191, 21.73], [4.505, 6.011, 20.108], [8.176, 1.898, 23.69], [1.153, 9.763, 17.983], [5.879, 5.767, 14.978], [2.721, 1.956, 19.644], [8.181, 7.148, 23.686], [1.179, 5.784, 22.216], [6.674, 7.724, 19.598], [1.176, 4.345, 23.746], [8.317, 3.002, 18.976], [1.21, 8.554, 19.635], [2.727, 0.92, 17.852], [4.678, 4.339, 23.74], [2.475, 2.654, 16.495], [1.357, 6.071, 20.104], [9.936, 1.947, 21.736], [2.931, 8.444, 23.319], [3.155, 6.224, 17.905], [4.086, 3.138, 15.572], [10.066, 5.834, 18.174], [8.106, 0.759, 20.138], [8.178, 4.341, 23.742], [8.21, 6.145, 20.098], [9.932, 9.918, 21.932], [3.068, 8.795, 17.949], [5.6, 1.393, 17.765], [6.429, 4.665, 21.927], [3.031, 7.45, 19.634], [6.375, 6.326, 18.212], [4.681, 7.146, 23.686], [2.929, 7.195, 21.732], [9.941, 7.197, 21.733], [8.025, 8.025, 15.766], [8.179, 5.78, 22.215], [4.672, 9.285, 15.849], [2.927, 4.667, 21.93], [8.18, 0.53, 22.219], [4.682, 9.588, 23.744], [8.179, 9.59, 23.745], [1.182, 9.593, 23.749], [4.843, 4.956, 18.405], [8.386, 5.272, 16.206], [1.404, 4.832, 18.433], [10.361, 6.263, 15.862], [9.323, 1.467, 14.421], [1.235, 4.168, 16.455], [5.25, 9.193, 13.105], [7.2, 4.047, 12.506], [4.091, 4.943, 14.184], [3.237, 7.764, 16.061], [3.928, 2.821, 11.427], [5.592, 0.866, 14.515], [9.385, 9.857, 15.082], [7.807, 0.96, 16.314], [6.272, 4.025, 16.981], [10.259, 8.381, 17.504], [9.849, 7.427, 13.815], [0.685, 0.113, 13.411], [8.126, 4.958, 18.308], [2.705, 6.28, 14.849]]}, "structure_after_r2SCAN": {"cell_angstrom": [10.5, 10.5, 29.0], "elements": "Si Si Si O O Si O Si O O O O O Si O Si O Si O O O Si O O Si O O O O O Si Si Si O Si Si O Si O O O O Si O Si O O O O O Si Si O O O Si Si O O O Si O O Si O O O O O O O O O O Hf O Hf Hf Hf O O Hf O O O O O O Hf Hf O Hf Hf O O Hf Hf O O Hf Hf Hf O O O Hf O Hf O Hf Hf O O O O O Hf O O Hf O O O O O O O O O O Hf O O O O O Hf O O Hf O O O Hf O In Ca Ca O O In In In In O O O O O O O In O", "tags": "0111111110000101010111011111001000110011111001111100000000010000100101112111222211211221122121221212212121112212111211221111212112112221212222211111111111111111111", "positions_angstrom": [[6.223, 4.49, 6.619], [6.335, 4.637, 9.565], [9.208, 1.984, 10.773], [5.22, 3.786, 12.808], [8.508, 5.829, 12.366], [1.722, 5.527, 10.885], [1.053, 4.864, 9.537], [9.835, 6.712, 12.21], [0.62, 5.698, 12.13], [4.187, 0.811, 5.969], [7.568, 8.087, 6.071], [6.368, 3.982, 8.147], [7.666, 4.291, 5.872], [4.868, 10.302, 14.163], [9.73, 7.758, 7.552], [1.309, 0.61, 11.65], [4.166, 2.169, 8.163], [8.809, 8.688, 14.276], [9.373, 4.705, 7.806], [8.664, 2.356, 12.264], [2.185, 1.922, 11.704], [1.849, 0.235, 14.456], [4.89, 8.663, 6.424], [1.428, 1.621, 15.206], [6.572, 9.015, 12.028], [6.327, 3.457, 10.617], [6.858, 10.098, 10.896], [10.398, 0.888, 10.878], [3.679, 10.112, 8.262], [10.27, 10.38, 7.279], [7.399, 0.058, 9.432], [9.988, 9.17, 8.293], [6.169, 7.696, 6.88], [6.127, 0.39, 8.444], [6.317, 6.932, 9.806], [7.117, 5.125, 15.271], [9.416, 6.224, 5.522], [9.2, 7.764, 6.017], [9.628, 3.396, 10.122], [2.974, 4.745, 11.554], [1.828, 9.548, 15.571], [10.213, 7.878, 11.081], [1.177, 8.397, 10.414], [8.571, 9.499, 8.97], [10.389, 3.931, 8.818], [5.136, 5.786, 9.685], [8.149, 1.448, 9.699], [7.47, 3.716, 14.434], [2.111, 7.075, 10.462], [7.868, 8.938, 12.988], [9.216, 4.729, 6.176], [3.746, 9.859, 6.642], [6.428, 7.874, 8.503], [5.076, 3.48, 6.014], [2.205, 9.547, 6.102], [0.645, 10.102, 5.946], [0.906, 2.618, 6.277], [0.977, 9.071, 8.913], [0.717, 1.18, 5.474], [7.507, 5.786, 9.797], [3.995, 2.358, 6.543], [5.842, 6.102, 6.581], [2.51, 2.918, 6.151], [4.596, 0.791, 8.925], [4.488, 1.068, 10.481], [0.59, 2.769, 7.897], [10.373, 3.712, 5.6], [1.858, 9.636, 11.212], [10.183, 8.895, 5.251], [6.237, 7.654, 11.233], [3.354, 10.799, 13.866], [6.738, 9.639, 17.748], [10.164, 4.972, 21.555], [5.862, 3.961, 19.268], [6.387, 2.339, 15.586], [1.15, 3.329, 19.02], [1.415, 0.837, 21.848], [6.664, 8.745, 22.945], [3.16, 3.498, 22.947], [6.664, 10.219, 21.556], [3.465, 3.791, 18.008], [10.044, 2.063, 19.18], [6.664, 2.246, 21.362], [1.436, 0.942, 19.682], [10.222, 0.811, 17.628], [4.912, 2.202, 23.32], [1.414, 2.207, 23.32], [4.826, 1.143, 19.644], [6.726, 2.258, 19.188], [10.164, 3.5, 22.947], [3.165, 10.222, 21.561], [10.235, 7.646, 19.136], [6.661, 3.497, 22.947], [4.975, 8.919, 19.422], [1.414, 7.455, 23.321], [10.167, 8.749, 22.949], [4.903, 10.321, 17.855], [3.164, 2.249, 21.362], [8.657, 8.893, 19.014], [4.914, 0.835, 21.847], [4.912, 6.083, 21.84], [8.637, 9.885, 16.84], [6.667, 7.495, 21.358], [4.726, 6.298, 19.739], [8.41, 2.202, 23.318], [1.356, 10.057, 17.709], [5.977, 6.012, 14.598], [2.96, 2.252, 19.29], [8.415, 7.452, 23.314], [1.413, 6.088, 21.844], [6.863, 8.027, 19.249], [1.41, 4.649, 23.374], [8.537, 3.32, 18.58], [1.424, 8.839, 19.347], [2.958, 1.193, 17.517], [4.912, 4.643, 23.368], [2.684, 2.871, 16.171], [1.574, 6.346, 19.737], [10.17, 2.251, 21.363], [3.165, 8.747, 22.947], [3.373, 6.504, 17.527], [4.284, 3.34, 15.27], [10.321, 6.134, 17.745], [8.34, 1.08, 19.766], [8.412, 4.644, 23.369], [8.452, 6.419, 19.714], [10.166, 10.222, 21.56], [3.248, 9.071, 17.655], [5.771, 1.694, 17.416], [6.663, 4.969, 21.555], [3.242, 7.734, 19.287], [6.578, 6.637, 17.858], [4.915, 7.45, 23.314], [3.163, 7.498, 21.36], [10.174, 7.501, 21.361], [8.037, 8.33, 15.656], [8.413, 6.084, 21.842], [4.816, 9.595, 15.66], [3.161, 4.971, 21.558], [8.414, 0.833, 21.847], [4.916, 9.892, 23.372], [8.412, 9.894, 23.373], [1.416, 9.897, 23.377], [5.072, 5.243, 18.035], [8.562, 5.601, 15.798], [1.629, 5.112, 18.067], [10.76, 6.198, 15.363], [9.559, 1.646, 14.272], [1.428, 4.368, 16.104], [5.296, 9.279, 12.999], [7.357, 4.068, 12.308], [4.163, 5.197, 13.753], [3.423, 7.997, 15.769], [4.021, 2.856, 11.354], [5.838, 1.062, 14.216], [9.531, 10.02, 14.865], [7.998, 1.27, 16.045], [6.461, 4.343, 16.626], [10.44, 8.721, 17.271], [9.896, 7.549, 13.704], [0.822, 0.254, 13.206], [8.361, 5.284, 17.892], [2.825, 6.534, 14.542]]}, "run_times": ["melt and quench of 2 cells with the learned potential PET-MAD, 64 runs (163 atoms): 2,152 to 5,158 s each on 4 vCPUs (AMD EPYC, Intel Xeon).", "r²SCAN relaxation, 127 runs (163 atoms): 127 to 1,056 s each on 16 vCPUs (AMD EPYC, Intel Xeon).", "HSE06 single point, 4 runs (163 atoms): 449 to 488 s each on 16 vCPUs (AMD EPYC)."]}